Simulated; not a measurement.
{"formula": "Ca2Au2In3", "space_group": "C2/m", "property": "Bader charges", "method": {"name": "r²SCAN, with Bader's analysis of the density", "program": "our DFT code", "known_error": "In our tests on over 100 crystals, our DFT code's and VASP's mean charges of an element differed by 0.01 e in the median, and by about 0.3 e at most, in perchlorates, where our DFT code's match a calculation with all the electrons."}, "notes": ["A Bader charge is not an oxidation state: in a salt it's usually smaller, and in an alloy it also counts how the atoms share the space.", "Our own script averages the atoms' charges, and gives any maximum of the density on a bond between two like atoms of a non-metal or metalloid to those atoms.", "Electrons between the atoms, as in an electride, count as an atom's unless the density has a maximum there.", "The values leave out spin–orbit coupling."], "structure": {"cell": {"a": 10.885, "b": 4.479, "c": 7.603, "beta": 113.94}, "sites": [["Ca", "4i", 0.3538, 0, 0.2093], ["Au", "4i", 0.349, 0, 0.7853], ["In", "2a", 0, 0, 0], ["In", "4i", 0.1194, 0, 0.4415]], "relaxed_in": "r²SCAN", "starting_structure": "a calculated one from the Alexandria database"}, "values": {"mean_charges_e": {"Ca": 1.4, "Au": -1.36, "In": -0.03}, "mean_basin_volumes_Å3": {"Ca": 14.9, "Au": 30.3, "In": 26.3}}, "ground_state": {"method": "r²SCAN", "program": "our DFT code", "energy_above_hull_meV_per_atom": 75, "magnetic_order": "none"}, "run_times": {"this_property": ["Our DFT code, r²SCAN single point with Bader charges (7 atoms, 525 k-points): 11 s on 16 vCPUs (AMD EPYC)."]}}